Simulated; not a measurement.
{"formula": "CrSnSeF2", "space_group": "P4/mmm", "property": "optical response and colour of a metal", "method": {"name": "r²SCAN", "program": "dft", "known_error": "In our tests on 21 metals, its reflectance near 633 nm missed the measured one by 4 percentage points in the median, but by 19 to 28 in copper, TiN and AuAl₂, and in an earlier test by 38 in VN."}, "notes": ["The spectrum is that of independent particles, without local fields or spin–orbit coupling. The free electrons' damping isn't calculated, but taken as 0.1 eV. The transitions between bands are smeared by 0.1 eV, and their lifetimes, which would smooth peaks and dips, are left out.", "These are the figures of the magnetic order that is given, and can change much with that order. The plasma energy and colour can be far off if the moments are false.", "The lowest plasmon is taken as the first energy at which ε₁ rises through zero with an ε₂ under 2, or under 5 if that zero is sharp. The strongest peak of energy loss can lie far higher.", "The remaining notes are on the crystal's structure and ground state.", "Without a U, r²SCAN can turn an insulating oxide or halide with moments into a metal.", "r²SCAN can give a metal moments that are too large, or that the real one lacks, and can choose the wrong order."], "caution": "The crystal's structure or ground state is in some doubt; see the notes after the results.", "structure": {"cell": {"a": 4.074, "c": 5.457}, "sites": [["Cr", "1a", 0, 0, 0], ["Sn", "1d", 0.5, 0.5, 0.5], ["Se", "1b", 0, 0, 0.5], ["F", "2f", 0, 0.5, 0]], "relaxed_in": "r²SCAN", "starting_structure": "a calculated one from the Alexandria database"}, "values": {"unscreened_plasma_energy_of_free_electrons_eV": 1.86, "least_unscreened_plasma_energy_over_polarisations_eV": 1.77, "polarisation_of_plasmon_and_onset": "along c", "lowest_plasmon_eV": 2.53, "interband_onset_eV": null, "width_of_clear_window_above_plasmon_eV": 0.0, "reflectance_percent": {"450 nm": 47, "550 nm": 49, "633 nm": 48, "650 nm": 48}, "permittivity_at_633_nm": {"ε1": 8.7, "ε2": 18}, "interband_ε2": {"0.5 eV": 8.4, "0.75 eV": 9.6, "1 eV": 9.2, "1.25 eV": 13, "1.5 eV": 18, "2 eV": 19, "3 eV": 6.5, "5 eV": 2.7}, "colour_CIELAB": {"L*": 75, "a*": -2, "b*": 2, "C*": 3}, "sunlight_absorbed_by_an_opaque_piece_percent": 54, "daylight_through_a_10_nm_film_percent": 36, "width_of_hyperbolic_range_eV": 0.0, "absorption_of_a_small_sphere_in_water_um2_per_um3": {"400 to 700 nm": 16, "700 to 1350 nm": 5.9}, "mean_interband_ε2_from_800_to_2500_nm": 12}, "ground_state": {"method": "r²SCAN", "program": "dft", "energy_above_hull_meV_per_atom": 237, "magnetic_order": "ferromagnetic"}, "notes_on_the_results": {"notes": ["A reflectance is a flat surface's at normal incidence, and the colour is that of its mirror reflection in daylight. They and ε are means over polarisations. The film is free-standing, and the sunlight is AM1.5G. The sphere is far smaller than the wavelength, and a value for a range is a mean over photon energy.", "The crystal is so anisotropic that the film is calculated from the whole tensor of ε, and not from its mean. The film's value is the daylight that passes through flat grains which are much wider than the wavelength, averaged over all their orientations, for unpolarised light that falls face on. A single crystal 10 nm thick would pass 14 to 42%, depending on its orientation. A film whose grains are far smaller than its thickness would pass 25%, by Bruggeman's effective medium. We haven't tested either model of the grains against a measured film, and grains of a size between them can give a value outside both.", "The free electrons' plasma energy is 1.86 eV (1.8 across c and 2.0 along c). The plasmon is given for light polarised along c, where the crystal conducts best. That polarisation's ε₁ first rises through zero at 0.95 eV, but with an ε₂ of 9.0 that is too damped to count as a plasmon. The lowest zero that is sharp, or has little loss, is the plasmon at 2.53 eV. By axis, the lowest plasmons are: 6.51 eV (a zero at 0.34 eV is too damped) across c and 2.53 eV (a zero at 0.95 eV is too damped) along c.", "Up to 8 eV, the mean ε₂ of the transitions between bands has local peaks of 22 at 2.3 eV and 3.9 at 5.9 eV. For light polarised along c, the ε₂ of the transitions between bands is already over 1 at 0.3 eV, the lowest energy that is looked at, so no onset is given. But it falls under 1 higher up. Counting only energies below 5 eV, it stays there longest from 2.69 eV, and that stretch ends at 3.92 eV. It is over 1 at the plasmon, so no clear window, in which it would stay under 1, opens there.", "At 633 nm, by axis, ε is 14 + 25i across c and −1.2 + 5.1i along c. Depending on the polarisation, it reflects 53% across c and 37% along c, a contrast of 15 points by the unrounded values.", "Between 0.5 and 5 eV, a small sphere of it in water absorbs with its most prominent peak at 2.37 eV, where its cross-section for each volume is 20 μm² per μm³ and ε is −0.65 + 2.7i for the polarisation that absorbs most. By 5 eV that cross-section has risen further, to 104. The sphere's plasmon needs ε₁ near −3.5 and a small ε₂.", "From 2.53 eV to 6.51 eV, ε₁ is negative for one polarisation and positive for another, and that is the widest of several such stretches. But to count as hyperbolic it has to be larger in size than ε₂ in both, and no such range is 0.05 eV wide. Within that stretch it comes nearest at 3.04 eV, where ε is −8.3 + 8.8i across c and 2.1 + 0.62i along c.", "The remaining notes are on the crystal's structure and ground state.", "The Cr ions lie on a symmetry axis and, by a rough count from the net moment, may have their d level partly filled, and no run started from a Jahn–Teller distortion that alternates from ion to ion. So r²SCAN could have missed a gap that needs such a distortion, or an order of the orbitals or charges."]}, "run_times": {"this_property": ["r²SCAN single point with independent-particle optics (5 atoms, 1,280 k-points, 320-point k-mesh for the optics, 65 bands, k·p interpolation between the k-points, spin-polarised): 56 s on 4 vCPUs (AMD EPYC)."]}}